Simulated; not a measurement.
{"material": "amorphous Hf₅₂Y₄₈ oxide", "family": "amorphous high-κ oxides", "design": {"base": "Y", "second": "Hf", "second_percent": 52, "third": null, "third_percent": 0, "fourth": null, "fourth_percent": 0, "nitrogen": 0}, "nominal_atomic_percent": {"Hf": 18.84, "O": 63.77, "Y": 17.39}, "method": "The learned potential PET-MAD-S 1.6 cooled 6 melts of about 101 atoms (starting temperature 4200 to 4500 K) at 92 to 290 K/ps, with its pressure corrected to DFT's, to 45% of their starting temperature, and then to 300 K in a few ps. r²SCAN+rVV10 then relaxed each glass's atoms and volume at 0 K. Springs kept the hot anions from pairing. So fast a quench leaves more disorder than a real glass has, and the composition may really crystallise or unmix. VASP then calculated the cells in r²SCAN+rVV10 at one k-point, without spin. A cell counts as relaxed if no force is over 0.15 eV/Å. A learned potential proposes how the ions follow a strain or a field, and directions in which it slides are pinned. That can leave one cell's modulus a fifth too high. The moduli are Voigt's averages, an upper bound. Neighbours are counted within 1.32 times the cation's usual distance to its three nearest anions, and their means are over the cations. The mean bond length averages each kind of bond's median. The formation energy is from the elements' crystals and molecules, whose runs had their own cutoff and k-meshes, with no correction. The electrons' responses are plain r²SCAN's. The spectrum is of independent electrons on a finer mesh, with the empty bands raised by HSE06's shift. Tauc's line is fitted where α is 30,000 to 200,000 per cm, and no gap is given where it ends well below the cells' lowest transitions. The index is at 633 nm, from ε∞ in a finite field, with that spectrum's dispersion.", "check_against_measurements": {"summary": "Against measurements on dense films and bulk glasses of oxides and oxynitrides, this method's mean error, and its root-mean-square error in a change, were: density 1% low and 5% (45 cases); Young's modulus 18% low and 21% (29 cases); index 1% high and 3% (34 cases); dielectric constant κ 3% low and 37% (76 cases); Tauc gap 13% low and 23% (31 cases, and 1 with no value). Over amorphous materials of all sorts, they were 1% high and 2% for 50 bond lengths, and 1% high and 13% for 53 coordination numbers. No formation energy or thermal conductivity was compared.", "properties": {"density": {"bar": "met", "least_change_taken_as_resolved": "12%"}, "Young's modulus": {"bar": "missed, with an error in a change of 21% (23% among films), against a bar of 11% and 64% for predicting no change", "least_change_taken_as_resolved": "26%"}, "refractive index": {"bar": "missed, with an error in a change of 4.1% among films, against a bar of 3.5% and 19% for predicting no change", "least_change_taken_as_resolved": "7%"}, "dielectric constant κ": {"bar": "missed, with an error in a change of 37% (45% among films), against a bar of 15% and 90% for predicting no change", "least_change_taken_as_resolved": "57%"}, "Tauc gap": {"bar": "missed, with an error in a change of 23%, against a bar of 9% and 39% for predicting no change", "least_change_taken_as_resolved": "26%"}, "mean bond length": {"bar": "missed, with an error in a change of 2.7% among films, against a bar of 2% and 22% for predicting no change", "least_change_taken_as_resolved": "4%"}, "mean coordination number": {"bar": "missed, with an error in a change of 13% (15% among films), against a bar of 10% and 69% for predicting no change", "least_change_taken_as_resolved": "17%"}}}, "density_g_per_cm3": {"mean": 7.499, "standard_error": 0.07, "cells": 6}, "youngs_modulus_gpa": {"mean": 132.699, "standard_error": 3.607, "cells": 6}, "refractive_index": {"mean": 2.048, "standard_error": 0.006, "cells": 4}, "static_dielectric_constant": {"mean": 19.321, "standard_error": 0.723, "cells": 4}, "tauc_gap_ev": {"mean": 5.538, "standard_error": 0.032, "cells": 4}, "mean_coordination": {"mean": 6.445, "standard_error": 0.056, "cells": 6}, "mean_bond_length_angstrom": {"mean": 2.207, "standard_error": 0.006, "cells": 6}, "formation_energy_ev_per_atom": {"mean": -3.806, "standard_error": 0.003, "cells": 6}, "reuss_lower_bound_on_youngs_modulus_gpa": 117.641, "neighbours": {"Hf": {"O": {"number": 6.237, "median_distance_angstrom": 2.103}}, "O": {"Hf": {"number": 1.837, "median_distance_angstrom": 2.103}, "Y": {"number": 1.827, "median_distance_angstrom": 2.311}}, "Y": {"O": {"number": 6.67, "median_distance_angstrom": 2.311}}}, "spectrum": {"note": "Near and below the gap it includes the defect states that so fast a quench leaves.", "photon_energy_ev": [4.5, 5.0, 5.5, 6.0, 6.5, 7.0, 7.5, 8.0, 8.5], "epsilon_2": [0.0, 0.0, 0.024, 0.305, 1.168, 2.553, 3.89, 4.856, 5.264]}, "notes_on_the_results": {"remarks": ["1 of the 6 melts showed Bragg peaks at first, and ended amorphous only when cooled again, faster.", "HSE06's highest filled and lowest empty levels at Γ, which may be a defect's, lie 5.50, 5.59, 5.20, 5.29 eV apart in the cells. It puts the six levels on each side of the gap 1.09 eV further apart, on average, than r²SCAN does.", "Tauc's line is fitted to the cells' mean r²SCAN spectrum of independent electrons, raised by that much, where α is 30,000 to 200,000 cm⁻¹. α first reaches 10,000 cm⁻¹ at 5.70 eV and 100,000 cm⁻¹ at 6.35 eV.", "The cells' own indices are 2.059, 2.043, 2.055, 2.033, and those cells' mean density is 7.529 g/cm³."]}, "run_times": ["melt and quench on the learned potential PET-MAD-S 1.6 (with VASP's single points, to correct its pressure), 6 runs (97 to 102 atoms): 5,295 to 11,598 s each on 4 vCPUs (AMD EPYC).", "r²SCAN+rVV10 relaxation in VASP, 6 runs (97 to 102 atoms): 322 to 603 s each on 16 vCPUs (AMD EPYC, Intel Xeon).", "r²SCAN response to a field in VASP, 4 runs (97 to 102 atoms): 1,390 to 2,617 s each on 16 vCPUs (AMD EPYC).", "r²SCAN+rVV10 force constants in VASP, 4 runs (97 to 102 atoms): 627 to 921 s each on 16 vCPUs (AMD EPYC).", "r²SCAN+rVV10 elastic constants in VASP, 6 runs (97 to 102 atoms): 1,072 to 1,999 s each on 16 vCPUs (AMD EPYC, Intel Xeon).", "HSE06 levels in VASP, 4 runs (97 to 102 atoms): 266 to 376 s each on 16 vCPUs (AMD EPYC, Intel Xeon).", "r²SCAN optical spectrum in VASP, 4 runs (97 to 102 atoms): 700 to 876 s each on 16 vCPUs (AMD EPYC, Intel Xeon)."]}